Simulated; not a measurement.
{"step": "Mo(N(CH3)2)4* → Mo(N(CH3)2)3* + N(CH3)2*", "covered_by": "N(CH3)2*, 6 in the cell, or 3.6 a nm²", "face": "tetragonal MoSi₂(112)", "about": "Part of a network of reactions for the thermal atomic layer deposition of MoSi2 on itself. The slab was cut from the crystal at rev-vdW-DF2's lattice (a = 3.215, c = 7.867 Å), and is 8.3 Å thick, with its lowest 57% of atoms held and Si outermost. In rev-vdW-DF2 it had the lowest surface energy of 19 endings of 9 low-index faces that aren't polar, each in its smallest cell, at chemical potentials midway between those of the film's equilibria with its two neighbouring solids. In rev-vdW-DF2's tests of this slab with Cl, CO and an adatom, a finer k-mesh than the energies' moved an energy of adsorption by up to 0.02 eV (1.8%), a wider cell (where the site was the same) by 0.03 eV (2.3%), and more held layers by 0.09 eV (7.4%), where the percentages are of those energies' mean size. Its outer atoms shift off their symmetric places, in patterns that lie within 0.02 eV a cell of one another. The film is taken to be this form of the crystal, though it may grow in another, or be amorphous.", "method": "Plane-wave PAW DFT in our DFT code. rev-vdW-DF2 made the structures and vibrations, from starts that learned potentials proposed, and r²SCAN+rVV10, optB88-vdW and RPBE are single points on those structures. optB88-vdW is close kin to rev-vdW-DF2, so their agreement shows little. RPBE has no dispersion, so it binds large fragments too weakly, to the slab and to each other. A star marks what is adsorbed. Energies are electronic, with no zero-point energy unless they say so. PET-MAD ran with D3 dispersion. The slab is Mo32Si80, with its lowest 64 atoms held, in a cell of 1.65 nm² by 30 Å, with a dipole correction. Its k-mesh is 2×2 shifted for structures and 2×2 shifted for energies, which are extrapolated from a Gaussian smearing of 0.2 eV. Each energy had a search for lower electronic states. rev-vdW-DF2's also tested for a magnet, and the other methods have spin only where it found one. In a bond or a structure the slab's atoms are marked (s) and the layer's (l), and z is from the slab's highest atom under the layer alone. Atoms count as bonded within 1.22 times the sum of their covalent radii plus 0.1 Å, and hollows of different stacking aren't told apart. Wavenumbers are with the slab held still, so by the reduced mass the stretch of a bond to one of its atoms is too low, by up to about half where that atom is much the lighter. The layer is held still too, so the stretch of a heavy atom's bond to one of its light atoms can be several times too low. The layer's copies are spectators, and whatever the equation names is added to them. Every structure has that same count, which stay whole on the slab but are arranged anew, and its energy is taken against the layer alone, as its own search arranged it, which needn't be the lowest way. What is added can squeeze the spectators into the rest of a small cell, which can cost more than on a wide face at this coverage. Only a metal atom that is added, bare or in a complex, may bond to spectators, and not if one of its ligands is their like. Any other bond to one counts as another species, and so as another step. Whether such a layer would form, or last at a process's temperature, isn't tested here. Each reactant and product is at its lowest found, in a cell of its own with the whole layer. But Mo(N(CH3)2)4* was sought by landing the free molecule, so a lower form may lie behind a barrier. A path may pass through such a form, and the values still count from the given one.", "the_layer_alone_in_rev-vdW-DF2": {"copies_by_their_bonds": {"N to 1 Si": 6}}, "search": "The learned potential PET-MAD began 18 scans and 40 guesses with the bonds half made, tried tops in 128 further arrangements of the spectators, and refined the lowest. DFT tried 3 of its lowest paths, and a lower one may exist. Moves between sites, of the spectators too, are taken to be faster than the step.", "known_errors": ["Against 15 barriers of small molecules on Ru, Rh, Ir and NiAl, derived from measurements (three are those of functionals that match molecular beams, one of them RPBE), the mean absolute error was 0.41 eV (46% of the mean size) in rev-vdW-DF2, 0.50 (55%) in r²SCAN+rVV10, 0.35 (39%) in optB88-vdW and 0.16 (18%) in RPBE. On average rev-vdW-DF2 put the 7 from the gas 0.56 eV (77%) too low, the 5 splittings on the surface 0.29 eV (31%) too low and the 3 recombinations 0.28 eV (22%) too high. In rev-vdW-DF2, 29 differences between them of over 0.2 eV (0.87 on average) were 58% off, and 86% had the right sign. So rev-vdW-DF2 missed our pass mark (0.2 eV and 25%, with differences under 50% off and 85% right in sign). RPBE met it. Trends between faces are barely tested. No measured case had a halogen, a precursor or a large ligand, or was on Mo or a silicide.", "In all 26 whole reactions that were checked against tabulated enthalpies (of metal halides, carbonyls and RuO₄), all four methods put the way from the gaseous precursor to the film too far uphill, by a mean 1.6 to 1.9 eV a molecule (47% to 57% of the mean size). Their spread doesn't show this error, and how it's shared among the steps is unknown.", "That check is of clean faces. Among spectators only two values were checked, water's binding among O on Ru and CO's barrier to burning among O on Rh (with 0.44 of a layer, against the measured 0.5), and the mean absolute error was 0.18 eV (20% of the mean size) in rev-vdW-DF2, 0.33 (37%) in r²SCAN+rVV10, 0.18 (21%) in optB88-vdW and 0.27 (30%) in RPBE. These are too few for a pass.", "A lower arrangement may exist. A fragment that is no step's reactant has seldom had such a start.", "Of 161 random states and tops on covered faces, a search twice as long from another seed found one lower by over 0.1 eV for 29 (18%), by 1.12 eV at most, and only a higher one for 25. It found one for 1 of the 2 that had none.", "In 14 random cases with no spin in the narrower cells, VASP's r²SCAN+rVV10 gave the saddles' heights over their two ends within 0.008 eV of this program's on average (1.0% of their mean size), and 0.04 eV at worst."], "outcome": "The top is a saddle that was converged on DFT's forces, with a negative curvature along its mode. DFT relaxations from its two sides gave the structures before and after it. Those could stop at 0.05 eV/Å, so either may be a shelf and no true minimum.", "top_above_the_reactants_eV": {"covered": {"rev-vdW-DF2": 1.5, "r²SCAN+rVV10": 1.11, "optB88-vdW": 1.5, "RPBE": 3.15, "range": "2.04 eV, 112% of their mean size (0.39 eV without RPBE)"}}, "top_above_the_free_molecule_eV": {"covered": {"rev-vdW-DF2": 0.77, "r²SCAN+rVV10": 0.3, "optB88-vdW": 0.53, "RPBE": 3.47, "range": "3.17 eV, 250% of their mean size (0.47 eV without RPBE)", "signs": "agree"}}, "rates": {"about": "By transition-state theory, at kT/h over the highest in free energy of the top and the two sides, with no tunnelling, diffusion or count of equivalent paths. Where two fragments meet, a constant is per site, and is to be multiplied by both coverages. The adsorbate's atoms vibrate harmonically on a rigid slab, with imaginary modes and those under 50 cm⁻¹ raised to that, which understates the entropy of what is loosely bound. They leave out the layer's own vibrations and the entropy of its arrangements. The products apart have no energy here, so no rise to them is counted.", "°C": [200, 300, 400], "forward": {"rev-vdW-DF2_zero_point_change_to_the_top_eV": -0.03, "rev-vdW-DF2_prefactor_over_the_top_at_300_°C_per_s": "2.8e+11", "log10_rate_constant_per_s": {"rev-vdW-DF2": [-4.2, -1.5, 0.4], "r²SCAN+rVV10": [0.0, 2.0, 3.4], "optB88-vdW": [-4.2, -1.5, 0.4], "RPBE": [-21.8, -16.0, -11.9], "range": [21.8, 18.0, 15.3], "range_without_RPBE": [4.2, 3.5, 3.0]}}, "from_the_gas": {"about": "Of an ideal gas that is trapped at every collision, and then either leaves or takes this step, on 15 sites a nm². It assumes a free way to where the path begins, which may be a ready hole in the layer, so the real chance may be orders of magnitude lower.", "collisions_per_site_and_s_at_10_Pa": [4900.0, 4400.0, 4100.0], "log10_chance_per_collision_if_the_way_in_is_free": {"rev-vdW-DF2": [-15.7, -14.1, -12.9], "r²SCAN+rVV10": [-10.7, -9.9, -9.4], "optB88-vdW": [-13.1, -12.0, -11.1], "RPBE": [-44.4, -37.8, -33.1], "range": [33.7, 27.9, 23.7], "range_without_RPBE": [5.0, 4.2, 3.5]}}}, "in_rev-vdW-DF2": {"apart": {"Mo(N(CH3)2)4*": "it lies clear of the slab"}, "along_the_path": {"before": {"eV_against_the_top_on_the_structures_mesh": -0.65, "parting_Mo1–N24_Å": 2.18, "bonded": "N to 1 Si"}, "top": {"eV_against_the_top_on_the_structures_mesh": 0.0, "parting_Mo1–N24_Å": 2.81, "bonded": "N to 1 Si"}, "after": {"eV_against_the_top_on_the_structures_mesh": -0.32, "parting_Mo1–N24_Å": 5.23, "bonded": "N to 1 Si"}}, "at_the_top": {"bonds_to_the_slab_Å": {"N24–Si(s)": [1.87]}, "own_bonds_Å": {"Mo1–N6": 1.95, "C2–N6": 1.46, "N6–C7": 1.46, "Mo1–N15": 1.93, "C11–N15": 1.46, "N15–C16": 1.45, "C20–N24": 1.47, "N24–C25": 1.47, "Mo1–N33": 1.97, "C29–N33": 1.46, "N33–C34": 1.45}, "bader_charge_e": -0.32, "bader_charges_e": {"Mo1": 1.61, "C2": 0.34, "N6": -1.05, "C7": 0.34, "C11": 0.31, "N15": -1.04, "C16": 0.34, "C20": 0.29, "N24": -1.31, "C25": 0.27, "C29": 0.32, "N33": -1.04, "C34": 0.34}, "work_function_eV": {"the_layer_alone": 3.75, "with_it": 2.87}, "moment_of_the_cell_μB": 1.42, "wavenumbers_cm-1": "54i 32 42 45 57 74 86 89 95 101 109 133 139 151 155 174 179 185 197 203 229 234 243 254 265 277 295 298 304 320 328 335 341 369 379 453 538 549 559 880 910 915 931 1005 1016 1018 1022 1044 1051 1052 1053 1086 1093 1100 1102 1113 1127 1132 1139 1179 1207 1217 1227 1361 1371 1377 1379 1383 1391 1400 1401 1405 1408 1411 1418 1421 1426 1427 1428 1432 1434 1437 1439 1446 1450 1454 1460 2733 2813 2838 2853 2860 2865 2868 2869 2870 2876 2895 2902 2905 2909 2921 2925 2967 2989 2989 3006 3011 3022 3036 3045", "to_the_nearest_spectators_Å": ["H28–H(l) 2.32", "H27–N(l) 2.47", "H12–H(l) 2.49"], "structure_Å": "Mo1 0.00 0.00 4.51; C2 -0.29 -1.42 7.13; H3 -0.55 -2.47 7.36; H4 -0.62 -0.81 7.99; H5 0.80 -1.34 7.04; N6 -0.95 -0.99 5.90; C7 -2.39 -1.12 6.00; H8 -2.89 -0.72 5.10; H9 -2.69 -2.18 6.10; H10 -2.79 -0.58 6.88; C11 -1.11 2.46 5.41; H12 -1.07 3.47 4.96; H13 -1.40 2.56 6.47; H14 -1.92 1.92 4.89; N15 0.17 1.77 5.26; C16 1.22 2.43 6.00; H17 0.97 2.51 7.07; H18 2.17 1.89 5.90; H19 1.38 3.46 5.62; C20 -2.03 0.66 2.26; H21 -2.93 0.36 1.68; H22 -2.24 0.41 3.33; H23 -1.91 1.75 2.16; N24 -0.81 -0.03 1.82; C25 -0.86 -1.47 2.15; H26 -1.02 -1.62 3.25; H27 -1.69 -2.00 1.66; H28 0.09 -1.95 1.86; C29 1.59 -2.52 4.35; H30 1.85 -2.96 5.33; H31 2.30 -2.91 3.60; H32 0.59 -2.87 4.08; N33 1.65 -1.06 4.40; C34 2.93 -0.62 4.93; H35 3.76 -1.17 4.44; H36 3.01 -0.81 6.02; H37 3.09 0.45 4.75; Si(s) -0.66 0.10 -0.04; H(l) -0.13 -4.25 1.94; N(l) -3.87 -3.16 1.78; H(l) -2.86 3.98 3.30"}}, "notes": ["On the clean face's lowest proposed path DFT found no saddle, as it only falls towards the products, so there is no top to compare.", "Mo(N(CH3)2)4* is bound differently on the clean face (Mo to 1 Mo and 3 Si; N to 1 Si (×2)), so the two faces' values are of unlike states.", "In RPBE the reactant lies above the free molecule at this structure, so barriers and rates from that state mean little there."], "doubts": ["Some of these results are doubtful; see the notes after them."], "notes_on_the_results": {"doubts": ["In rev-vdW-DF2 1 of 6 starts of Mo(N(CH3)2)4* on the clean face didn't stay as they were. The lowest of those became Mo(N(CH3)2)3* + N(CH3)2*, 0.16 eV below the given state, which may be short-lived."]}, "run_times": ["a search for a fragment's layers with the learned potential PET-MAD (229 atoms): 10,271 s on 16 vCPUs (AMD EPYC).", "anneals by molecular dynamics, and relaxations with a learned potential, and not DFT (166 atoms): 111 s on one shared H100.", "relaxations with a learned potential, and not DFT (166 atoms): 2 s on one shared H100.", "rev-vdW-DF2 relaxation of a slab in our DFT code, 4 runs (166 atoms): 361 to 443 s each on 16 vCPUs (AMD EPYC).", "rev-vdW-DF2 single point on a slab in our DFT code, with a search for lower electronic states, 4 runs (166 to 203 atoms): 74 to 435 s each on 16 vCPUs (AMD EPYC, Intel Xeon).", "a search for a fragment's poses with the learned potential PET-MAD (149 atoms): 2,435 s on 16 vCPUs (AMD EPYC).", "a search for a step's saddles with the learned potential PET-MAD, 2 runs (149 to 203 atoms): 4,707 to 8,711 s each on 16 vCPUs (AMD EPYC).", "a search for a fragment's poses among spectators with the learned potential PET-MAD (203 atoms): 2,133 s on 16 vCPUs (AMD EPYC).", "rev-vdW-DF2 search for a saddle and its ends in our DFT code, with the learned potential PET-MAD choosing the steps, 2 runs (203 atoms): 2,909 to 3,031 s each on 16 vCPUs (AMD EPYC).", "r²SCAN+rVV10 single point on a slab in our DFT code, with a search for lower electronic states, 2 runs (166 to 203 atoms): 207 to 949 s each on 16 vCPUs (AMD EPYC, Intel Xeon).", "optB88-vdW single point on a slab in our DFT code, with a search for lower electronic states, 2 runs (166 to 203 atoms): 108 to 249 s each on 16 vCPUs (AMD EPYC).", "RPBE single point on a slab in our DFT code, with a search for lower electronic states, 2 runs (166 to 203 atoms): 54 to 756 s each on 16 vCPUs (AMD EPYC, Intel Xeon).", "rev-vdW-DF2 force constants of an adsorbate by finite differences in our DFT code, 7 runs (203 atoms): 1,306 to 2,824 s each on 16 vCPUs (AMD EPYC, Intel Xeon)."]}